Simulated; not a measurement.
{"series": "HfO2 with 1 Ca on cation sites and 1 anion vacancy, in a cell of 32 formula units, as a (001) film", "what_changes": "the strain", "about": "These values are gathered from the members' own records, and the series may have further members that aren't given here. A pair of members is compared in the methods that have both. The methods disagree on it if two put it in opposite orders, each by more than any stated margin, and it's otherwise too close to tell if one is within that margin. Signs are counted likewise. A percentage is null where the mean size is within the margin. Agreement between methods doesn't show that they're right.", "quantities": [{"quantity": "the monoclinic (P2₁/c) phase's energy over that of the polar phase in the film's named orientation, in meV per formula unit", "methods_and_checks": ["DFT, from structures that the learned potential PET-MAD proposed. Each semilocal functional has its own relaxations, and any other method is a single point on those of r²SCAN+rVV10. A film is a bulk cell, strained from its own composition's stress-free polar phase. This phase takes its lowest orientation on that plane in r²SCAN+rVV10, while the polar one that it's set against isn't turned. The other methods mostly keep that orientation, which needn't be their lowest. The nearest checks against measurements follow, for r²SCAN+rVV10. The tetragonal phase's energy over the monoclinic's at 0 K, against the heats of that change in hot HfO2 and ZrO2: 28% too high on 2 values (mark 30%); the change is 98% off. This missed our marks. Whether the dopants with which one lab found a high remanent polarisation (Y, La, Sr, Ba, Nd, Sm and Er) favour polar over monoclinic HfO2, at 6.25%, more than those with a low one (Al, Ga, In, Mg, Co and Ni): 42 of 42 pairs go the right way. This met our marks. The order within either group wasn't tested. Which way HfO2's phases move with more Y, Sr, Ba, Mg or Ce, against experiment: 5 of 6 go the right way. This met our marks. The wrong one is Mg's."], "members": [{"member": "-3%", "r²SCAN+rVV10": -27.4, "r²SCAN": -43.6, "PBEsol": -41.5, "LDA": -29.8, "HSE06": -47.7}, {"member": "-2%", "r²SCAN+rVV10": -26.9, "r²SCAN": -42.7, "PBEsol": -41.6, "LDA": -30.2, "HSE06": -47.1}, {"member": "-1%", "r²SCAN+rVV10": -28.6, "r²SCAN": -43.9, "PBEsol": -43.7, "LDA": -32.8, "HSE06": -48.6}, {"member": "0%", "r²SCAN+rVV10": -32.1, "r²SCAN": -46.5, "PBEsol": -47.4, "LDA": -37.3, "HSE06": -51.6}, {"member": "1%", "r²SCAN+rVV10": -36.5, "r²SCAN": -49.9, "PBEsol": -52.2, "LDA": -43.2, "HSE06": -55.6}, {"member": "2%", "r²SCAN+rVV10": -70.1, "r²SCAN": -87.2, "PBEsol": -85.2, "LDA": -75.5, "HSE06": -87.4}, {"member": "3%", "note": "The polar phase isn't kept in r²SCAN.", "r²SCAN+rVV10": -105.0, "PBEsol": -118.7, "LDA": -112.6, "HSE06": -119.1}], "agreement": {"margin": 2.0, "all methods": {"on_each_member's_sign": {"agree": 7, "disagree": 0}, "on_each_pair's_order": {"agree": 18, "disagree": 0, "too_close_to_tell": 3}}, "PBEsol against r²SCAN+rVV10": {"on_each_member's_sign": {"agree": 7, "disagree": 0}, "on_each_pair's_order": {"agree": 18, "disagree": 0, "too_close_to_tell": 3}, "mean_difference": -14.8, "mean_absolute_difference_as_percent_of_the_mean_size": 31.8, "mean_absolute_difference_in_changes_between_members_as_percent_of_their_mean_size": 2.7}, "LDA against r²SCAN+rVV10": {"on_each_member's_sign": {"agree": 7, "disagree": 0}, "on_each_pair's_order": {"agree": 18, "disagree": 0, "too_close_to_tell": 3}, "mean_difference": -4.97, "mean_absolute_difference_as_percent_of_the_mean_size": 10.7, "mean_absolute_difference_in_changes_between_members_as_percent_of_their_mean_size": 7.2}, "HSE06 against r²SCAN+rVV10": {"on_each_member's_sign": {"agree": 7, "disagree": 0}, "on_each_pair's_order": {"agree": 18, "disagree": 0, "too_close_to_tell": 3}, "mean_difference": -18.6, "mean_absolute_difference_as_percent_of_the_mean_size": 40.0, "mean_absolute_difference_in_changes_between_members_as_percent_of_their_mean_size": 7.7}, "r²SCAN against r²SCAN+rVV10": {"on_each_member's_sign": {"agree": 6, "disagree": 0}, "on_each_pair's_order": {"agree": 12, "disagree": 0, "too_close_to_tell": 3}, "mean_difference": -15.4, "mean_absolute_difference_as_percent_of_the_mean_size": 41.6, "mean_absolute_difference_in_changes_between_members_as_percent_of_their_mean_size": 9.9}}}, {"quantity": "the tetragonal (P4₂/nmc) phase's energy over that of the polar phase in the film's named orientation, in meV per formula unit", "methods_and_checks": ["DFT, from structures that the learned potential PET-MAD proposed. Each semilocal functional has its own relaxations, and any other method is a single point on those of r²SCAN+rVV10. A film is a bulk cell, strained from its own composition's stress-free polar phase. This phase takes its lowest orientation on that plane in r²SCAN+rVV10, while the polar one that it's set against isn't turned. The other methods mostly keep that orientation, which needn't be their lowest. The nearest checks against measurements follow, for r²SCAN+rVV10. The tetragonal phase's energy over the monoclinic's at 0 K, against the heats of that change in hot HfO2 and ZrO2: 28% too high on 2 values (mark 30%); the change is 98% off. This missed our marks. Whether the dopants with which one lab found a high remanent polarisation (Y, La, Sr, Ba, Nd, Sm and Er) favour polar over monoclinic HfO2, at 6.25%, more than those with a low one (Al, Ga, In, Mg, Co and Ni): 42 of 42 pairs go the right way. This met our marks. The order within either group wasn't tested. Which way HfO2's phases move with more Y, Sr, Ba, Mg or Ce, against experiment: 5 of 6 go the right way. This met our marks. The wrong one is Mg's."], "members": [{"member": "-3%", "note": "Its own record lists a doubt. In r²SCAN, the tetragonal phase relaxed to a structure nearer to the polar phase.", "r²SCAN+rVV10": 30.2, "PBEsol": 26.5, "LDA": 16.5, "HSE06": 19.0}, {"member": "-2%", "r²SCAN+rVV10": 56.5, "r²SCAN": 60.7, "PBEsol": 51.0, "LDA": 39.4, "HSE06": 50.0}, {"member": "-1%", "note": "Its own record lists a doubt. Of the Hf and Zr that could have eight bonds in the tetragonal cell, fewer keep them in r²SCAN (29%) than in r²SCAN+rVV10 (100%). So that cell has distorted there, and part of the difference between the functionals is one of structure.", "r²SCAN+rVV10": 61.5, "PBEsol": 56.7, "LDA": 48.4, "HSE06": 56.5}, {"member": "0%", "note": "Its own record lists a doubt. Of the Hf and Zr that could have eight bonds in the tetragonal cell, fewer keep them in r²SCAN (37%) than in r²SCAN+rVV10 (88%). So that cell has distorted there, and part of the difference between the functionals is one of structure.", "r²SCAN+rVV10": 64.5, "PBEsol": 60.4, "LDA": 56.2, "HSE06": 60.6}, {"member": "1%", "note": "No value, as the tetragonal phase distorted past our own limits for counting it as that phase."}, {"member": "2%", "note": "No value, as the tetragonal phase relaxed to a structure nearer to the monoclinic phase."}, {"member": "3%", "note": "No value, as the tetragonal phase relaxed to a structure nearer to the polar phase."}]}, {"quantity": "the best-oriented polar phase's energy over that of the polar phase in the film's named orientation, in meV per formula unit", "methods_and_checks": ["DFT, from structures that the learned potential PET-MAD proposed. Each semilocal functional has its own relaxations, and any other method is a single point on those of r²SCAN+rVV10. A film is a bulk cell, strained from its own composition's stress-free polar phase. This phase takes its lowest orientation on that plane in r²SCAN+rVV10, while the polar one that it's set against isn't turned. The other methods mostly keep that orientation, which needn't be their lowest. The nearest checks against measurements follow, for r²SCAN+rVV10. The tetragonal phase's energy over the monoclinic's at 0 K, against the heats of that change in hot HfO2 and ZrO2: 28% too high on 2 values (mark 30%); the change is 98% off. This missed our marks. Whether the dopants with which one lab found a high remanent polarisation (Y, La, Sr, Ba, Nd, Sm and Er) favour polar over monoclinic HfO2, at 6.25%, more than those with a low one (Al, Ga, In, Mg, Co and Ni): 42 of 42 pairs go the right way. This met our marks. The order within either group wasn't tested. Which way HfO2's phases move with more Y, Sr, Ba, Mg or Ce, against experiment: 5 of 6 go the right way. This met our marks. The wrong one is Mg's."], "members": [{"member": "-3%", "r²SCAN+rVV10": -64.2, "r²SCAN": -62.0, "PBEsol": -60.8, "LDA": -63.8, "HSE06": -72.6}, {"member": "-2%", "r²SCAN+rVV10": -25.2, "r²SCAN": -24.2, "PBEsol": -24.1, "LDA": -25.4, "HSE06": -34.7}, {"member": "-1%", "r²SCAN+rVV10": 0.0, "r²SCAN": 0.0, "PBEsol": 0.0, "LDA": 0.0, "HSE06": 0.0}, {"member": "0%", "r²SCAN+rVV10": 0.0, "r²SCAN": 0.0, "PBEsol": 0.0, "LDA": 0.0, "HSE06": 0.0}, {"member": "1%", "r²SCAN+rVV10": -5.9, "r²SCAN": -5.8, "PBEsol": -5.5, "LDA": -5.6, "HSE06": -2.6}, {"member": "2%", "r²SCAN+rVV10": -16.1, "r²SCAN": -15.9, "PBEsol": -14.8, "LDA": -14.9, "HSE06": -12.1}, {"member": "3%", "note": "The polar phase isn't kept in r²SCAN.", "r²SCAN+rVV10": -27.7, "PBEsol": -25.3, "LDA": -25.8, "HSE06": -23.2}], "agreement": {"margin": 2.0, "all methods": {"on_each_member's_sign": {"agree": 5, "disagree": 0, "too_close_to_tell": 2}, "on_each_pair's_order": {"agree": 19, "disagree": 1, "too_close_to_tell": 1}}, "PBEsol against r²SCAN+rVV10": {"on_each_member's_sign": {"agree": 5, "disagree": 0, "too_close_to_tell": 2}, "on_each_pair's_order": {"agree": 19, "disagree": 0, "too_close_to_tell": 2}, "mean_difference": 1.23, "mean_absolute_difference_as_percent_of_the_mean_size": 6.2, "mean_absolute_difference_in_changes_between_members_as_percent_of_their_mean_size": 5.9}, "LDA against r²SCAN+rVV10": {"on_each_member's_sign": {"agree": 5, "disagree": 0, "too_close_to_tell": 2}, "on_each_pair's_order": {"agree": 19, "disagree": 0, "too_close_to_tell": 2}, "mean_difference": 0.514, "mean_absolute_difference_as_percent_of_the_mean_size": 2.9, "mean_absolute_difference_in_changes_between_members_as_percent_of_their_mean_size": 3.4}, "HSE06 against r²SCAN+rVV10": {"on_each_member's_sign": {"agree": 5, "disagree": 0, "too_close_to_tell": 2}, "on_each_pair's_order": {"agree": 19, "disagree": 1, "too_close_to_tell": 1}, "mean_difference": -0.871, "mean_absolute_difference_as_percent_of_the_mean_size": 21.4, "mean_absolute_difference_in_changes_between_members_as_percent_of_their_mean_size": 26.2}, "r²SCAN against r²SCAN+rVV10": {"on_each_member's_sign": {"agree": 4, "disagree": 0, "too_close_to_tell": 2}, "on_each_pair's_order": {"agree": 14, "disagree": 0, "too_close_to_tell": 1}, "mean_difference": 0.583, "mean_absolute_difference_as_percent_of_the_mean_size": 3.1, "mean_absolute_difference_in_changes_between_members_as_percent_of_their_mean_size": 3.5}}}, {"quantity": "the polar phase's gap, in eV", "methods_and_checks": ["DFT, from structures that the learned potential PET-MAD proposed. Each semilocal functional has its own relaxations, and any other method is a single point on those of r²SCAN+rVV10. A film is a bulk cell, strained from its own composition's stress-free polar phase. The gap counts a defect's level. The nearest checks against measurements follow. The HSE06 gap, against a film of Hf0.5Zr0.5O2: 6% too high on 1 value (mark 10%). This met our marks."], "members": [{"member": "-3%", "r²SCAN+rVV10": 4.06, "r²SCAN": 4.16, "PBEsol": 3.64, "LDA": 3.58, "HSE06": 5.22}, {"member": "-2%", "r²SCAN+rVV10": 4.07, "r²SCAN": 4.16, "PBEsol": 3.66, "LDA": 3.6, "HSE06": 5.24}, {"member": "-1%", "r²SCAN+rVV10": 4.06, "r²SCAN": 4.15, "PBEsol": 3.66, "LDA": 3.61, "HSE06": 5.23}, {"member": "0%", "r²SCAN+rVV10": 4.04, "r²SCAN": 4.13, "PBEsol": 3.64, "LDA": 3.59, "HSE06": 5.21}, {"member": "1%", "r²SCAN+rVV10": 4.02, "r²SCAN": 4.11, "PBEsol": 3.63, "LDA": 3.57, "HSE06": 5.19}, {"member": "2%", "r²SCAN+rVV10": 4.0, "r²SCAN": 4.11, "PBEsol": 3.61, "LDA": 3.54, "HSE06": 5.17}, {"member": "3%", "note": "The polar phase isn't kept in r²SCAN.", "r²SCAN+rVV10": 3.97, "PBEsol": 3.6, "LDA": 3.47, "HSE06": 5.14}], "agreement": {"margin": 0.03, "all methods": {"on_each_member's_sign": {"agree": 7, "disagree": 0}, "on_each_pair's_order": {"agree": 6, "disagree": 0, "too_close_to_tell": 15}}, "PBEsol against r²SCAN+rVV10": {"on_each_member's_sign": {"agree": 7, "disagree": 0}, "on_each_pair's_order": {"agree": 6, "disagree": 0, "too_close_to_tell": 15}, "mean_difference": -0.397, "mean_absolute_difference_as_percent_of_the_mean_size": 9.9, "mean_absolute_difference_in_changes_between_members_as_percent_of_their_mean_size": 43.5}, "LDA against r²SCAN+rVV10": {"on_each_member's_sign": {"agree": 7, "disagree": 0}, "on_each_pair's_order": {"agree": 10, "disagree": 0, "too_close_to_tell": 11}, "mean_difference": -0.466, "mean_absolute_difference_as_percent_of_the_mean_size": 11.6, "mean_absolute_difference_in_changes_between_members_as_percent_of_their_mean_size": 50.0}, "HSE06 against r²SCAN+rVV10": {"on_each_member's_sign": {"agree": 7, "disagree": 0}, "on_each_pair's_order": {"agree": 11, "disagree": 0, "too_close_to_tell": 10}, "mean_difference": 1.17, "mean_absolute_difference_as_percent_of_the_mean_size": 29.0, "mean_absolute_difference_in_changes_between_members_as_percent_of_their_mean_size": 6.5}, "r²SCAN against r²SCAN+rVV10": {"on_each_member's_sign": {"agree": 6, "disagree": 0}, "on_each_pair's_order": {"agree": 6, "disagree": 0, "too_close_to_tell": 9}, "mean_difference": 0.095, "mean_absolute_difference_as_percent_of_the_mean_size": 2.4, "mean_absolute_difference_in_changes_between_members_as_percent_of_their_mean_size": 26.5}}}, {"quantity": "the barrier to uniform reversal by the tetragonal structure, in meV per formula unit", "methods_and_checks": ["DFT, from structures that the learned potential PET-MAD proposed. Each semilocal functional has its own relaxations, and any other method is a single point on those of r²SCAN+rVV10. A film is a bulk cell, strained from its own composition's stress-free polar phase. A barrier is its top over the starting state, so it leaves out the larger climb from any lower structure on the way. Barriers have no measured values. The nearest checks against measurements follow, for r²SCAN+rVV10. The steepest slope of a uniform reversal's energy against its polarisation, on the route where it's least, against the coercive fields along c of (111) HfO2 films with Ce, Y or Zr: 7.7 times as large on 5 values (mark 50%). This missed our marks. Films switch by nuclei and moving walls."], "members": [{"member": "-3%", "r²SCAN+rVV10": 74.5, "r²SCAN": 75.2, "PBEsol": 67.0, "LDA": 62.2, "HSE06": 65.8}, {"member": "-2%", "r²SCAN+rVV10": 69.6, "r²SCAN": 69.7, "PBEsol": 63.5, "LDA": 60.3, "HSE06": 62.3}, {"member": "-1%", "note": "Its own record lists a doubt. In r²SCAN the band by the tetragonal structure settled on another way than in r²SCAN+rVV10, so its top (80.6 meV per formula unit) isn't counted as this route's barrier.", "r²SCAN+rVV10": 68.7, "PBEsol": 63.7, "LDA": 60.9, "HSE06": 62.6}, {"member": "0%", "r²SCAN+rVV10": 69.0, "r²SCAN": 69.6, "PBEsol": 64.7, "LDA": 62.8, "HSE06": 64.3}, {"member": "1%", "r²SCAN+rVV10": 70.3, "r²SCAN": 67.5, "PBEsol": 65.5, "LDA": 67.0, "HSE06": 66.9}, {"member": "2%", "note": "Its own record lists a doubt. In r²SCAN the band by the tetragonal structure falls into another phase, and has its top between two forms of that, so its top (57.0 meV per formula unit) isn't counted as this route's barrier. In PBEsol the band by the tetragonal structure falls into another phase, and has its top between two forms of that, so its top (57.0 meV per formula unit) isn't counted as this route's barrier. In LDA the band by the tetragonal structure falls into another phase, and has its top between two forms of that, so its top (63.6 meV per formula unit) isn't counted as this route's barrier.", "r²SCAN+rVV10": 62.6, "HSE06": 57.9}, {"member": "3%", "note": "No value, for a reason that its own record gives."}], "agreement": {"margin": 2.0, "all methods": {"on_each_member's_sign": {"agree": 6, "disagree": 0}, "on_each_pair's_order": {"agree": 5, "disagree": 3, "too_close_to_tell": 7}}, "HSE06 against r²SCAN+rVV10": {"on_each_member's_sign": {"agree": 6, "disagree": 0}, "on_each_pair's_order": {"agree": 7, "disagree": 0, "too_close_to_tell": 8}, "mean_difference": -5.82, "mean_absolute_difference_as_percent_of_the_mean_size": 8.4, "mean_absolute_difference_in_changes_between_members_as_percent_of_their_mean_size": 55.0}, "PBEsol against r²SCAN+rVV10": {"on_each_member's_sign": {"agree": 5, "disagree": 0}, "on_each_pair's_order": {"agree": 3, "disagree": 0, "too_close_to_tell": 7}, "mean_difference": -5.54, "mean_absolute_difference_as_percent_of_the_mean_size": 7.9, "mean_absolute_difference_in_changes_between_members_as_percent_of_their_mean_size": 59.7}, "LDA against r²SCAN+rVV10": {"on_each_member's_sign": {"agree": 5, "disagree": 0}, "on_each_pair's_order": {"agree": 0, "disagree": 1, "too_close_to_tell": 9}, "mean_difference": -7.78, "mean_absolute_difference_as_percent_of_the_mean_size": 11.0, "mean_absolute_difference_in_changes_between_members_as_percent_of_their_mean_size": 163.6}, "r²SCAN against r²SCAN+rVV10": {"on_each_member's_sign": {"agree": 4, "disagree": 0}, "on_each_pair's_order": {"agree": 3, "disagree": 0, "too_close_to_tell": 3}, "mean_difference": -0.35, "mean_absolute_difference_as_percent_of_the_mean_size": 1.5, "mean_absolute_difference_in_changes_between_members_as_percent_of_their_mean_size": 64.0}}}, {"quantity": "the barrier to uniform reversal across the cation planes, in meV per formula unit", "methods_and_checks": ["DFT, from structures that the learned potential PET-MAD proposed. Each semilocal functional has its own relaxations, and any other method is a single point on those of r²SCAN+rVV10. A film is a bulk cell, strained from its own composition's stress-free polar phase. A barrier is its top over the starting state, so it leaves out the larger climb from any lower structure on the way. Barriers have no measured values. The nearest checks against measurements follow, for r²SCAN+rVV10. The steepest slope of a uniform reversal's energy against its polarisation, on the route where it's least, against the coercive fields along c of (111) HfO2 films with Ce, Y or Zr: 7.7 times as large on 5 values (mark 50%). This missed our marks. Films switch by nuclei and moving walls."], "members": [{"member": "-3%", "r²SCAN+rVV10": 128.7, "r²SCAN": 137.1, "PBEsol": 127.0, "LDA": 127.6, "HSE06": 143.7}, {"member": "-2%", "r²SCAN+rVV10": 147.4, "r²SCAN": 157.4, "PBEsol": 145.6, "LDA": 144.9, "HSE06": 166.1}, {"member": "-1%", "r²SCAN+rVV10": 161.6, "r²SCAN": 173.2, "PBEsol": 160.0, "LDA": 157.5, "HSE06": 184.7}, {"member": "0%", "r²SCAN+rVV10": 167.9, "r²SCAN": 180.2, "PBEsol": 169.5, "LDA": 167.2, "HSE06": 196.7}, {"member": "1%", "r²SCAN+rVV10": 167.5, "r²SCAN": 182.4, "PBEsol": 168.7, "LDA": 162.5, "HSE06": 199.4}, {"member": "2%", "r²SCAN+rVV10": 167.5, "r²SCAN": 185.8, "PBEsol": 168.1, "LDA": 157.5, "HSE06": 202.5}, {"member": "3%", "note": "The polar phase isn't kept in r²SCAN.", "r²SCAN+rVV10": 170.7, "PBEsol": 170.6, "LDA": 154.2, "HSE06": 209.4}], "agreement": {"margin": 2.0, "all methods": {"on_each_member's_sign": {"agree": 7, "disagree": 0}, "on_each_pair's_order": {"agree": 13, "disagree": 7, "too_close_to_tell": 1}}, "PBEsol against r²SCAN+rVV10": {"on_each_member's_sign": {"agree": 7, "disagree": 0}, "on_each_pair's_order": {"agree": 16, "disagree": 0, "too_close_to_tell": 5}, "mean_difference": -0.257, "mean_absolute_difference_as_percent_of_the_mean_size": 0.8, "mean_absolute_difference_in_changes_between_members_as_percent_of_their_mean_size": 10.5}, "LDA against r²SCAN+rVV10": {"on_each_member's_sign": {"agree": 7, "disagree": 0}, "on_each_pair's_order": {"agree": 13, "disagree": 4, "too_close_to_tell": 4}, "mean_difference": -5.7, "mean_absolute_difference_as_percent_of_the_mean_size": 3.6, "mean_absolute_difference_in_changes_between_members_as_percent_of_their_mean_size": 39.2}, "HSE06 against r²SCAN+rVV10": {"on_each_member's_sign": {"agree": 7, "disagree": 0}, "on_each_pair's_order": {"agree": 18, "disagree": 0, "too_close_to_tell": 3}, "mean_difference": 27.3, "mean_absolute_difference_as_percent_of_the_mean_size": 17.2, "mean_absolute_difference_in_changes_between_members_as_percent_of_their_mean_size": 65.1}, "r²SCAN against r²SCAN+rVV10": {"on_each_member's_sign": {"agree": 6, "disagree": 0}, "on_each_pair's_order": {"agree": 12, "disagree": 0, "too_close_to_tell": 3}, "mean_difference": 12.6, "mean_absolute_difference_as_percent_of_the_mean_size": 8.0, "mean_absolute_difference_in_changes_between_members_as_percent_of_their_mean_size": 24.8}}}, {"quantity": "the barrier on the lowest free path found, in meV per formula unit", "methods_and_checks": ["DFT, from structures that the learned potential PET-MAD proposed. Each semilocal functional has its own relaxations, and any other method is a single point on those of r²SCAN+rVV10. A film is a bulk cell, strained from its own composition's stress-free polar phase. A barrier is its top over the starting state, so it leaves out the larger climb from any lower structure on the way. On a free path the rows of atoms needn't reverse in step, so its barrier depends on the cell's size. The main method is r²SCAN+rVV10. The other methods have only the saddle that is highest in the main one. Barriers have no measured values. The nearest checks against measurements follow, for r²SCAN+rVV10. The steepest slope of a uniform reversal's energy against its polarisation, on the route where it's least, against the coercive fields along c of (111) HfO2 films with Ce, Y or Zr: 7.7 times as large on 5 values (mark 50%). This missed our marks. Films switch by nuclei and moving walls."], "members": [{"member": "-3%", "note": "Its own record lists a doubt. In PET-MAD the free path passes through a structure 46 meV per formula unit below both polar states. The barrier that is given counts from the start, and the climb out of that structure is larger.", "r²SCAN+rVV10": 25.9, "r²SCAN": 26.2, "PBEsol": 24.7, "LDA": 26.7, "HSE06": 27.3}, {"member": "-2%", "r²SCAN+rVV10": 30.0, "r²SCAN": 30.4, "PBEsol": 28.6, "LDA": 30.5, "HSE06": 31.8}, {"member": "-1%", "note": "Its own record lists a doubt. In PET-MAD the free path passes through a structure 44 meV per formula unit below both polar states. The barrier that is given counts from the start, and the climb out of that structure is larger.", "r²SCAN+rVV10": 33.3, "r²SCAN": 32.3, "PBEsol": 29.8, "LDA": 33.3, "HSE06": 34.0}, {"member": "0%", "note": "Its own record lists a doubt. In PET-MAD the free path passes through a structure 47 meV per formula unit below both polar states. The barrier that is given counts from the start, and the climb out of that structure is larger.", "r²SCAN+rVV10": 35.8, "r²SCAN": 35.4, "PBEsol": 32.1, "LDA": 34.9, "HSE06": 37.0}, {"member": "1%", "note": "Its own record lists a doubt. In PET-MAD the free path passes through a structure 40 meV per formula unit below both polar states. The barrier that is given counts from the start, and the climb out of that structure is larger. On the free path HSE06 has only a point at the r²SCAN+rVV10 top, and is much lower there. Its own top may lie elsewhere on that path and be higher.", "r²SCAN+rVV10": 32.2, "r²SCAN": 20.1, "PBEsol": 22.6, "LDA": 34.1, "HSE06": 19.5}, {"member": "2%", "note": "Its rows are in step at its top. Its own record lists a doubt. In PET-MAD the free path passes through a structure 76 meV per formula unit below both polar states. The barrier that is given counts from the start, and the climb out of that structure is larger. On the free path HSE06 has only a point at the r²SCAN+rVV10 top, and is much lower there. Its own top may lie elsewhere on that path and be higher.", "r²SCAN+rVV10": 16.6, "r²SCAN": 11.0, "PBEsol": 14.9, "LDA": 23.0, "HSE06": 11.4}, {"member": "3%", "note": "No value, for a reason that its own record gives."}], "agreement": {"margin": 2.0, "all methods": {"on_each_member's_sign": {"agree": 6, "disagree": 0}, "on_each_pair's_order": {"agree": 9, "disagree": 2, "too_close_to_tell": 4}}, "r²SCAN against r²SCAN+rVV10": {"on_each_member's_sign": {"agree": 6, "disagree": 0}, "on_each_pair's_order": {"agree": 11, "disagree": 2, "too_close_to_tell": 2}, "mean_difference": -3.07, "mean_absolute_difference_as_percent_of_the_mean_size": 11.4, "mean_absolute_difference_in_changes_between_members_as_percent_of_their_mean_size": 67.1}, "PBEsol against r²SCAN+rVV10": {"on_each_member's_sign": {"agree": 6, "disagree": 0}, "on_each_pair's_order": {"agree": 11, "disagree": 2, "too_close_to_tell": 2}, "mean_difference": -3.52, "mean_absolute_difference_as_percent_of_the_mean_size": 12.1, "mean_absolute_difference_in_changes_between_members_as_percent_of_their_mean_size": 42.1}, "LDA against r²SCAN+rVV10": {"on_each_member's_sign": {"agree": 6, "disagree": 0}, "on_each_pair's_order": {"agree": 12, "disagree": 0, "too_close_to_tell": 3}, "mean_difference": 1.45, "mean_absolute_difference_as_percent_of_the_mean_size": 6.0, "mean_absolute_difference_in_changes_between_members_as_percent_of_their_mean_size": 35.3}, "HSE06 against r²SCAN+rVV10": {"on_each_member's_sign": {"agree": 6, "disagree": 0}, "on_each_pair's_order": {"agree": 12, "disagree": 2, "too_close_to_tell": 1}, "mean_difference": -2.13, "mean_absolute_difference_as_percent_of_the_mean_size": 13.2, "mean_absolute_difference_in_changes_between_members_as_percent_of_their_mean_size": 77.1}}}, {"quantity": "the polarisation that reverses by the tetragonal structure, in μC/cm²", "methods_and_checks": ["DFT, from structures that the learned potential PET-MAD proposed. Each semilocal functional has its own relaxations, and any other method is a single point on those of r²SCAN+rVV10. A film is a bulk cell, strained from its own composition's stress-free polar phase. The nearest checks against measurements follow, for r²SCAN+rVV10. The polarisation by the tetragonal route, against spontaneous ones inferred from Y-doped HfO2 films: 12% off on 3 values (mark 20%). This met our marks. That polarisation, against √3 times the remanent one of (111) HfO2 films with Ce, Y or Zr: 2.1 times as large on 5 values (mark 20%); the changes are 46% off; 2 of 2 go the right way. This missed our marks. A remanent value counts only the part of a film that is polar and switches."], "members": [{"member": "-3%", "r²SCAN+rVV10": 58.1, "r²SCAN": 56.8, "PBEsol": 58.2, "LDA": 59.5}, {"member": "-2%", "r²SCAN+rVV10": 55.2, "r²SCAN": 53.8, "PBEsol": 55.4, "LDA": 57.0}, {"member": "-1%", "r²SCAN+rVV10": 52.4, "r²SCAN": 50.9, "PBEsol": 52.7, "LDA": 54.6}, {"member": "0%", "r²SCAN+rVV10": 49.5, "r²SCAN": 47.9, "PBEsol": 50.0, "LDA": 52.1}, {"member": "1%", "r²SCAN+rVV10": 46.3, "r²SCAN": 44.4, "PBEsol": 46.9, "LDA": 49.6}, {"member": "2%", "r²SCAN+rVV10": 42.5, "r²SCAN": 40.0, "PBEsol": 43.2, "LDA": 46.7}, {"member": "3%", "note": "The polar phase isn't kept in r²SCAN.", "r²SCAN+rVV10": 37.6, "PBEsol": 38.0, "LDA": 42.9}], "agreement": {"margin": 0.3, "all methods": {"on_each_member's_sign": {"agree": 7, "disagree": 0}, "on_each_pair's_order": {"agree": 21, "disagree": 0}}, "PBEsol against r²SCAN+rVV10": {"on_each_member's_sign": {"agree": 7, "disagree": 0}, "on_each_pair's_order": {"agree": 21, "disagree": 0}, "mean_difference": 0.4, "mean_absolute_difference_as_percent_of_the_mean_size": 0.8, "mean_absolute_difference_in_changes_between_members_as_percent_of_their_mean_size": 3.0}, "LDA against r²SCAN+rVV10": {"on_each_member's_sign": {"agree": 7, "disagree": 0}, "on_each_pair's_order": {"agree": 21, "disagree": 0}, "mean_difference": 2.97, "mean_absolute_difference_as_percent_of_the_mean_size": 6.1, "mean_absolute_difference_in_changes_between_members_as_percent_of_their_mean_size": 18.9}, "r²SCAN against r²SCAN+rVV10": {"on_each_member's_sign": {"agree": 6, "disagree": 0}, "on_each_pair's_order": {"agree": 15, "disagree": 0}, "mean_difference": -1.7, "mean_absolute_difference_as_percent_of_the_mean_size": 3.4, "mean_absolute_difference_in_changes_between_members_as_percent_of_their_mean_size": 7.1}}}, {"quantity": "the polarisation that reverses across the cation planes, in μC/cm²", "methods_and_checks": ["DFT, from structures that the learned potential PET-MAD proposed. Each semilocal functional has its own relaxations, and any other method is a single point on those of r²SCAN+rVV10. A film is a bulk cell, strained from its own composition's stress-free polar phase. The nearest checks against measurements follow, for r²SCAN+rVV10. The polarisation by the tetragonal route, against spontaneous ones inferred from Y-doped HfO2 films: 12% off on 3 values (mark 20%). This met our marks. That polarisation, against √3 times the remanent one of (111) HfO2 films with Ce, Y or Zr: 2.1 times as large on 5 values (mark 20%); the changes are 46% off; 2 of 2 go the right way. This missed our marks. A remanent value counts only the part of a film that is polar and switches."], "members": [{"member": "-3%", "r²SCAN+rVV10": 65.1, "r²SCAN": 65.8, "PBEsol": 65.2, "LDA": 66.1}, {"member": "-2%", "r²SCAN+rVV10": 65.5, "r²SCAN": 66.3, "PBEsol": 65.5, "LDA": 66.0}, {"member": "-1%", "r²SCAN+rVV10": 66.0, "r²SCAN": 66.9, "PBEsol": 65.8, "LDA": 66.0}, {"member": "0%", "r²SCAN+rVV10": 66.5, "r²SCAN": 67.6, "PBEsol": 66.3, "LDA": 66.1}, {"member": "1%", "r²SCAN+rVV10": 67.5, "r²SCAN": 68.9, "PBEsol": 67.1, "LDA": 66.4}, {"member": "2%", "r²SCAN+rVV10": 69.2, "r²SCAN": 71.1, "PBEsol": 68.7, "LDA": 67.0}, {"member": "3%", "note": "The polar phase isn't kept in r²SCAN.", "r²SCAN+rVV10": 72.1, "PBEsol": 71.9, "LDA": 68.8}], "agreement": {"margin": 0.3, "all methods": {"on_each_member's_sign": {"agree": 7, "disagree": 0}, "on_each_pair's_order": {"agree": 13, "disagree": 0, "too_close_to_tell": 8}}, "PBEsol against r²SCAN+rVV10": {"on_each_member's_sign": {"agree": 7, "disagree": 0}, "on_each_pair's_order": {"agree": 19, "disagree": 0, "too_close_to_tell": 2}, "mean_difference": -0.2, "mean_absolute_difference_as_percent_of_the_mean_size": 0.3, "mean_absolute_difference_in_changes_between_members_as_percent_of_their_mean_size": 8.7}, "LDA against r²SCAN+rVV10": {"on_each_member's_sign": {"agree": 7, "disagree": 0}, "on_each_pair's_order": {"agree": 13, "disagree": 0, "too_close_to_tell": 8}, "mean_difference": -0.786, "mean_absolute_difference_as_percent_of_the_mean_size": 1.8, "mean_absolute_difference_in_changes_between_members_as_percent_of_their_mean_size": 64.9}, "r²SCAN against r²SCAN+rVV10": {"on_each_member's_sign": {"agree": 6, "disagree": 0}, "on_each_pair's_order": {"agree": 15, "disagree": 0}, "mean_difference": 1.13, "mean_absolute_difference_as_percent_of_the_mean_size": 1.7, "mean_absolute_difference_in_changes_between_members_as_percent_of_their_mean_size": 29.6}}}]}